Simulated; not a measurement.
{"formula": "C12H6N4O2Zn", "space_group": "Pc", "property": "dielectric response", "method": {"name": "r²SCAN perturbation theory for the field, and r²SCAN+rVV10 finite displacements for the vibrations, at 0 K", "program": "dft"}, "notes": ["Harmonic stretches of bonds to H lie several per cent above the real ones.", "Any group that turns in the real crystal, and would add to the static permittivity, is held here in one orientation.", "The indices and the reflectance, at normal incidence, hold well below the gap and above the vibrations, and the polarisability is by Clausius and Mossotti's relation. A single permittivity is a mean over directions, and the single index and the reflectance follow from the mean electronic permittivity. The principal indices are listed lowest first, and the birefringence is their spread.", "Tensors have x along a and y in the plane of a and b, and a Born tensor is that of the atom at its site's listed position, with a row for each direction of the field. An element's sites are numbered in the structure's order.", "The listed frequencies are harmonic, at Γ and transverse, with each degenerate set given once. Stability away from Γ wasn't calculated.", "The static permittivity is for a cell that keeps its shape, so it leaves out any part from a piezoelectric strain.", "The remaining notes are on the crystal's structure and ground state.", "The gap in r²SCAN+rVV10 is typically 20 to 30% too narrow, by our tests."], "values": {"static_permittivity": 4.12, "electronic_permittivity": 3.32, "ionic_permittivity": 0.81, "refractive_index": 1.82, "principal_refractive_indices": [1.505, 1.842, 2.073], "birefringence": 0.569, "reflectance_below_the_gap": 0.085, "electronic_polarisability_Å3_per_formula_unit": 27.0, "static_permittivity_tensor": [[3.67, 0, -0.5], [0, 5.21, 0], [-0.5, 0, 3.49]], "electronic_permittivity_tensor": [[2.91, 0, -0.56], [0, 4.3, 0], [-0.56, 0, 2.75]], "born_charges_e": [{"site": "Zn", "mean": 2.33, "tensor": [[2.22, -0.35, -0.13], [0.26, 2.51, -0.47], [-0.13, 0.21, 2.25]]}, {"site": "C1", "mean": 0.86, "tensor": [[0.45, 0.38, -0.22], [0.51, 1.49, -0.26], [-0.25, -0.12, 0.65]]}, {"site": "C2", "mean": -0.07, "tensor": [[0.01, -0.07, 0.02], [0.02, -0.11, -0.1], [-0.09, 0.04, -0.11]]}, {"site": "C3", "mean": -0.1, "tensor": [[0, -0.03, -0.14], [0.12, -0.29, -0.1], [-0.18, 0.02, -0.02]]}, {"site": "C4", "mean": -0.04, "tensor": [[0.1, -0.07, -0.12], [-0.06, -0.26, 0.14], [-0.11, 0.04, 0.05]]}, {"site": "C5", "mean": 0.03, "tensor": [[-0.1, -0.05, 0.08], [0.02, 0.26, -0.01], [0.11, 0.06, -0.08]]}, {"site": "C6", "mean": 0.02, "tensor": [[0.06, 0.16, -0.03], [-0.2, 0.08, 0.04], [-0.09, -0.11, -0.08]]}, {"site": "C7", "mean": -0.1, "tensor": [[-0.15, -0.16, -0.1], [-0.05, -0.07, -0.12], [-0.03, 0.14, -0.08]]}, {"site": "C8", "mean": -0.05, "tensor": [[-0.14, 0.1, 0.13], [0.01, 0.1, -0.01], [0.12, -0.1, -0.1]]}, {"site": "C9", "mean": -0.42, "tensor": [[-0.21, 0.26, 0.01], [0.33, -1.03, -0.35], [0.01, -0.29, -0.01]]}, {"site": "C10", "mean": -0.07, "tensor": [[0.01, 0.06, -0.06], [-0.05, -0.14, 0.04], [-0.1, -0.09, -0.09]]}, {"site": "C11", "mean": 0.07, "tensor": [[0.01, 0.18, -0.1], [-0.07, 0.2, -0.08], [-0.08, -0.16, 0.01]]}, {"site": "C12", "mean": 2.32, "tensor": [[2.82, 0.39, -0.69], [-0.29, 3.36, 0.78], [-0.54, 0.66, 0.77]]}, {"site": "O1", "mean": -1.74, "tensor": [[-1.77, -0.83, -0.05], [-0.69, -2.65, -0.04], [-0.07, -0.31, -0.8]]}, {"site": "O2", "mean": -1.66, "tensor": [[-2.64, 0.41, 0.63], [0.45, -1.43, -0.35], [0.51, -0.21, -0.92]]}, {"site": "N1", "mean": -0.28, "tensor": [[-0.37, 0.1, 0.1], [0.07, -0.09, 0.04], [0.31, -0.37, -0.4]]}, {"site": "N2", "mean": -0.3, "tensor": [[-0.1, 0.01, -0.08], [0.13, -0.76, -0.21], [-0.26, 0.26, -0.05]]}, {"site": "N3", "mean": -0.72, "tensor": [[-0.36, 0.01, 0.24], [-0.09, -0.91, 0], [0.04, -0.41, -0.88]]}, {"site": "N4", "mean": -0.7, "tensor": [[-0.44, 0.19, 0.13], [0.01, -0.78, 0.5], [0.34, 0.02, -0.87]]}, {"site": "H1", "mean": 0.05, "tensor": [[0.03, 0.01, 0.14], [-0.02, 0.06, 0.02], [0.16, 0, 0.07]]}, {"site": "H2", "mean": 0.11, "tensor": [[0.14, -0.03, 0.03], [0.03, 0.06, 0.03], [0.03, 0.04, 0.14]]}, {"site": "H3", "mean": 0.12, "tensor": [[0.16, 0.03, 0.05], [0.05, 0.04, 0.03], [0.06, -0.04, 0.15]]}, {"site": "H4", "mean": 0.15, "tensor": [[0.12, -0.13, 0.03], [-0.07, 0.18, 0.1], [0.04, 0.11, 0.15]]}, {"site": "H5", "mean": 0.08, "tensor": [[0.06, 0.04, 0.13], [-0.01, 0.09, 0], [0.13, -0.03, 0.08]]}, {"site": "H6", "mean": 0.12, "tensor": [[0.1, 0, 0.01], [-0.04, 0.08, 0.03], [0.06, -0.01, 0.19]]}], "infrared_active_frequencies_cm-1": [43, 72, 74, 84, 95, 101, 105, 112, 120, 134, 136, 149, 149, 158, 167, 174, 175, 188, 200, 200, 218, 224, 235, 239, 247, 257, 259, 276, 285, 299, 309, 333, 334, 369, 370, 398, 401, 425, 426, 442, 444, 494, 495, 505, 506, 531, 532, 537, 539, 610, 612, 654, 657, 675, 676, 682, 684, 737, 737, 761, 762, 777, 777, 790, 790, 803, 803, 843, 845, 848, 850, 857, 857, 925, 927, 928, 929, 941, 942, 975, 978, 993, 994, 1007, 1007, 1038, 1042, 1060, 1060, 1106, 1106, 1132, 1133, 1134, 1136, 1160, 1161, 1173, 1175, 1204, 1204, 1242, 1243, 1265, 1266, 1295, 1296, 1316, 1317, 1347, 1347, 1388, 1389, 1408, 1411, 1420, 1420, 1437, 1437, 1445, 1451, 1474, 1476, 1521, 1521, 1531, 1532, 1545, 1546, 1595, 1596, 1630, 1630, 1653, 1653, 3158, 3158, 3158, 3158, 3171, 3171, 3175, 3175, 3181, 3181, 3192, 3192], "permittivity_that_each_adds": [0.0, 0.0, 0.01, 0.01, 0.0, 0.01, 0.07, 0.04, 0.0, 0.03, 0.01, 0.03, 0.03, 0.03, 0.05, 0.0, 0.02, 0.02, 0.01, 0.0, 0.0, 0.0, 0.0, 0.05, 0.0, 0.01, 0.02, 0.01, 0.04, 0.0, 0.01, 0.02, 0.03, 0.0, 0.0, 0.0, 0.0, 0.0, 0.0, 0.01, 0.0, 0.01, 0.0, 0.0, 0.01, 0.0, 0.0, 0.0, 0.0, 0.0, 0.0, 0.0, 0.0, 0.0, 0.0, 0.0, 0.0, 0.0, 0.0, 0.0, 0.0, 0.0, 0.01, 0.0, 0.0, 0.0, 0.0, 0.0, 0.01, 0.0, 0.0, 0.0, 0.0, 0.0, 0.0, 0.0, 0.0, 0.0, 0.0, 0.0, 0.0, 0.0, 0.0, 0.0, 0.0, 0.0, 0.0, 0.0, 0.0, 0.0, 0.0, 0.0, 0.0, 0.0, 0.0, 0.0, 0.0, 0.0, 0.0, 0.0, 0.0, 0.0, 0.0, 0.0, 0.0, 0.0, 0.0, 0.0, 0.0, 0.0, 0.0, 0.0, 0.0, 0.0, 0.0, 0.0, 0.0, 0.01, 0.02, 0.01, 0.0, 0.01, 0.0, 0.0, 0.01, 0.0, 0.01, 0.0, 0.01, 0.0, 0.0, 0.0, 0.0, 0.0, 0.0, 0.0, 0.0, 0.0, 0.0, 0.0, 0.0, 0.0, 0.0, 0.0, 0.0, 0.0, 0.0], "other_optical_frequencies_cm-1": [], "highest_polar_longitudinal_frequency_cm-1": 3192}, "structure": {"cell": {"a": 4.766, "b": 10.628, "c": 10.413, "beta": 100.11}, "sites": [["Zn", "2a", -0.0048, 0.1453, -0.0009], ["C", "2a", 0.0223, 0.041, 0.7297], ["C", "2a", 0.0879, 0.7317, 0.2223], ["C", "2a", 0.1439, 0.5015, 0.2208], ["C", "2a", 0.1538, 0.1503, 0.6805], ["C", "2a", 0.2046, 0.3774, 0.6764], ["C", "2a", 0.2509, 0.3965, 0.1707], ["C", "2a", 0.3404, 0.1382, 0.5892], ["C", "2a", 0.3864, 0.6348, 0.0817], ["C", "2a", 0.4247, 0.4079, 0.0743], ["C", "2a", 0.4509, 0.2434, 0.5403], ["C", "2a", 0.4966, 0.475, 0.5332], ["C", "2a", 0.5352, 0.2932, 0.0195], ["O", "2a", 0.398, 0.1908, 0.0115], ["O", "2a", 0.7757, 0.301, 0.9837], ["N", "2a", 0.8126, 0.0776, 0.3524], ["N", "2a", 0.83, 0.1407, 0.2488], ["N", "2a", 0.9311, 0.0364, 0.8442], ["N", "2a", 0.9605, 0.0691, 0.1692], ["H", "2a", 0.0107, 0.4934, 0.2949], ["H", "2a", 0.2059, 0.3041, 0.2061], ["H", "2a", 0.3986, 0.0457, 0.5583], ["H", "2a", 0.5924, 0.233, 0.4701], ["H", "2a", 0.6355, 0.4672, 0.4616], ["H", "2a", 0.9368, 0.2796, 0.788]], "relaxed_in": "r²SCAN+rVV10", "starting_structure": "a measured one from the Crystallography Open Database"}, "ground_state": {"method": "r²SCAN+rVV10", "program": "dft", "energy_above_hull_meV_per_atom": 232, "magnetic_order": "none"}, "notes_on_the_results": {"notes": ["Of the 0.81 that the ions add to the mean permittivity, 0.07 comes from the vibration at 105 cm⁻¹ (kinetic energy 51% N, 24% C and 17% Zn). The polar vibrations' mean frequency, weighted by what each adds and taken over inverse squares, is 185 cm⁻¹. That leaves out those under 105 cm⁻¹, which together add only 0.04.", "The lowest optical vibration's kinetic energy is 37% Zn, 35% C and 17% O, and the highest one's 92% H."], "on_the_method": {"known_error": "In our tests against measurements, in r²SCAN, electronic permittivities of main-group and closed-shell compounds were typically 4% too high (65 crystals), and static ones under 20 were 4% off (85, mostly measured at room temperature), but no tested crystal was molecular or hydrogen-bonded."}}, "run_times": {"this_property": ["r²SCAN+rVV10 finite-difference Γ-point phonons with their ground state (50 atoms, 45 k-points): 38 min on 16 vCPUs (Intel Xeon).", "r²SCAN DFPT permittivity and Born charges with their ground state (50 atoms, 45 k-points, further k-points of its own for the field's response): 61 s on 16 vCPUs (Intel Xeon).", "Together these used 10 vCPU-hours."]}}